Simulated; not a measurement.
{"formula": "MgHfRuIr", "space_group": "F-43m", "property": "orbital make-up of the electronic states", "method": {"name": "r²SCAN, with Löwdin's projections of the states", "program": "our DFT code", "known_error": "In our tests on 61 crystals, our DFT code and VASP agreed within 0.05 eV on a centre and 1 point on a share nine times in ten, but another choice of orbitals often changes a share by 10 to 60% of itself, and typically moves a centre by 0.1 eV, or by 0.3 for an early metal's d and 0.7 for a metal's p."}, "notes": ["Our DFT code projects the states on free atoms' orbitals, made orthogonal by Löwdin's method, and our own script averages over energy, so counts and shares are approximate.", "A shell's centre is the mean energy of the middle 80% of its filled states, over all its element's atoms, and its marks are the means around their 10% and 90% points. Its count includes its share of the bonds, so a formally empty shell has one too.", "Energies are from the Fermi level, and states are counted down to −12 eV, or −17 for Hf 5d. A shell may have gaps between its marks, so its centre is a mean and needn't be a level. Weight in a distant band can pull a mark far out, and the centre too.", "Densities of states are of both spins, and are converged to about 5%, except beside narrow peaks and in dips. Those at the Fermi level are averaged over about 0.1 eV, so beside a steep edge they take in its tail.", "The rest of the states lies in shells that aren't named, such as most elements' outer s, or in no orbital, as between the atoms. Most metals' empty p shells aren't projected on, so their neighbours' counts and shares take in part of that weight.", "These states are calculated without spin–orbit coupling, which would split Hf 5d and Ir 5d."], "values": {"filled_shells": {"Hf 5d": {"electrons_per_atom": 3.0, "centre_eV": -2.71, "lower_mark_eV": -4.6, "upper_mark_eV": -0.7}, "Ru 4d": {"electrons_per_atom": 7.7, "centre_eV": -1.75, "lower_mark_eV": -3.8, "upper_mark_eV": -0.6}, "Ir 5d": {"electrons_per_atom": 8.2, "centre_eV": -2.67, "lower_mark_eV": -4.1, "upper_mark_eV": -0.9}}, "states_at_the_fermi_level_per_eV_per_atom": 0.57, "mean_states_per_eV_per_atom_in_ranges_from_the_fermi_level": {"−1.5 to 0 eV": 1.21, "−0.3 to 0 eV": 0.66, "0 to 0.3 eV": 0.49, "0 to 1.5 eV": 0.21}, "shares_at_the_fermi_level_percent": {"Ru 4d": 29, "Hf 5d": 26, "Ir 5d": 15, "the rest": 30}, "states_at_the_fermi_level_per_eV_per_atom_of_its_element": {"Hf 5d": 0.6, "Ru 4d": 0.67, "Ir 5d": 0.34}}, "structure": {"cell": {"a": 6.334}, "sites": [["Mg", "4a", 0, 0, 0], ["Hf", "4b", 0.5, 0.5, 0.5], ["Ru", "4c", 0.25, 0.25, 0.25], ["Ir", "4d", 0.75, 0.75, 0.75]], "relaxed_in": "r²SCAN", "starting_structure": "a calculated one from the Alexandria database"}, "ground_state": {"method": "r²SCAN", "program": "our DFT code", "energy_above_hull_meV_per_atom": 28, "magnetic_order": "none"}, "notes_on_the_results": {"notes": ["Within 1.5 eV of the Fermi level the density of states, per eV and atom and averaged over about 0.1 eV, is highest (2.54) at −1.15 eV. It stays above half of that from −1.38 to −0.93 eV. Within 1.5 eV of the Fermi level it is lowest (0.015) at +1.00 eV."]}, "run_times": {"this_property": ["Our DFT code, r²SCAN single point with density of states (4 atoms, 10×10×10 k-mesh, 18×18×18 k-mesh for the density of states): 23 s on 4 vCPUs (AMD EPYC)."]}}